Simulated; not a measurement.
{"formula": "Ba2Pt6GaAs", "space_group": "R-3m", "property": "orbital make-up of the electronic states", "method": {"name": "r²SCAN, with Löwdin's projections of the states", "program": "our DFT code", "known_error": "In our tests on 61 crystals, our DFT code and VASP agreed within 0.05 eV on a centre and 1 point on a share nine times in ten, but another choice of orbitals often changes a share by 10 to 60% of itself, and typically moves a centre by 0.1 eV, or by 0.3 for an early metal's d and 0.7 for a metal's p."}, "notes": ["Our DFT code projects the states on free atoms' orbitals, made orthogonal by Löwdin's method, and our own script averages over energy, so counts and shares are approximate.", "A shell's centre is the mean energy of the middle 80% of its filled states, over all its element's atoms, and its marks are the means around their 10% and 90% points. Its count includes its share of the bonds, so a formally empty shell has one too.", "Energies are from the Fermi level, and states are counted down to −12 eV, or −17 for Ba 5p, Ga 4s, Ga 4p, As 4s and As 4p. A shell may have gaps between its marks, so its centre is a mean and needn't be a level. Weight in a distant band can pull a mark far out, and the centre too.", "Densities of states are of both spins, and are converged to about 5%, except beside narrow peaks and in dips. Those at the Fermi level are averaged over about 0.1 eV, so beside a steep edge they take in its tail.", "The rest of the states lies in shells that aren't named, such as most elements' outer s, or in no orbital, as between the atoms. Most metals' empty p shells aren't projected on, so their neighbours' counts and shares take in part of that weight.", "The empty d shell of Ba is projected on for the shares, and not for the counts.", "The d shell of Ba is wide enough to take in part of the neighbours' states, so its weight at the Fermi level can be too high.", "These states are calculated without spin–orbit coupling, which would split Ba 5p and Pt 5d."], "values": {"filled_shells": {"Ba 5p": {"electrons_per_atom": 6.0, "centre_eV": -13.48, "lower_mark_eV": -13.7, "upper_mark_eV": -12.9}, "Pt 5d": {"electrons_per_atom": 9.1, "centre_eV": -3.0, "lower_mark_eV": -5.0, "upper_mark_eV": -1.3}, "Ga 4s": {"electrons_per_atom": 1.2, "centre_eV": -7.48, "lower_mark_eV": -8.7, "upper_mark_eV": -3.8}, "Ga 4p": {"electrons_per_atom": 2.4, "centre_eV": -3.44, "lower_mark_eV": -6.6, "upper_mark_eV": -0.9}, "As 4s": {"electrons_per_atom": 1.5, "centre_eV": -12.73, "lower_mark_eV": -13.8, "upper_mark_eV": -7.6}, "As 4p": {"electrons_per_atom": 3.8, "centre_eV": -4.82, "lower_mark_eV": -7.4, "upper_mark_eV": -0.9}}, "states_at_the_fermi_level_per_eV_per_atom": 0.42, "mean_states_per_eV_per_atom_in_ranges_from_the_fermi_level": {"−1.5 to 0 eV": 0.56, "−0.3 to 0 eV": 0.53, "0 to 0.3 eV": 0.24, "0 to 1.5 eV": 0.37}, "shares_at_the_fermi_level_percent": {"Pt 5d": 64, "As 4p": 9, "Ba 5d": 8, "Ga 4p": 4, "the rest": 14}, "states_at_the_fermi_level_per_eV_per_atom_of_its_element": {"Ba 5d": 0.17, "Pt 5d": 0.45, "Ga 4s": 0.011, "Ga 4p": 0.15, "As 4s": 0.009, "As 4p": 0.4}}, "structure": {"cell": {"a": 6.691, "c": 16.932}, "sites": [["Ba", "6c", 0, 0, 0.2897], ["Pt", "18h", 0.1345, 0.8655, 0.1177], ["Ga", "3a", 0, 0, 0], ["As", "3b", 0, 0, 0.5]], "relaxed_in": "r²SCAN", "starting_structure": "a calculated one from the Alexandria database"}, "ground_state": {"method": "r²SCAN", "program": "our DFT code", "energy_above_hull_meV_per_atom": 53, "magnetic_order": "none"}, "notes_on_the_results": {"notes": ["Within 1.5 eV of the Fermi level the density of states, per eV and atom and averaged over about 0.1 eV, is highest (1.37) at the lower end of that range. Within 1.5 eV of the Fermi level it is lowest (0.22) at +0.15 eV."]}, "run_times": {"this_property": ["Our DFT code, r²SCAN single point with density of states, 2 runs (10 atoms, 7×7×7 k-mesh, 12×12×12 k-mesh for the density of states): 25 to 26 s each on 16 vCPUs (AMD EPYC).", "Of these, the runs added for the analysis of the shells (methods run: r²SCAN) used 6.7 vCPU-minutes.", "Of these, the runs added for the analysis of the Fermi level (methods run: r²SCAN) used 6.9 vCPU-minutes.", "A calculation may also rest on runs that weren't added for it."]}}